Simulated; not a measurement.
{"formula": "La2Ga3Si", "space_group": "Fmmm", "property": "electric field gradients and quadrupole couplings", "method": {"name": "r²SCAN", "program": "dft", "known_error": "In our tests on 74 crystals, 83 quadrupole couplings of various elements lay typically 10% from the measured ones, and within 25% four times in five, though small ones can be far off."}, "notes": ["The gradients are for atoms at rest. Vzz is the tensor's principal value of largest size. A coupling is the size of eQVzz/h, for the isotope's tabulated quadrupole moment Q (Stone, IAEA, INDC(NDS)-0833, 2021). A site's number counts its element's sites in the structure's order."], "caution": "Some of these results are doubtful; see the notes after them.", "structure": {"cell": {"a": 8.439, "b": 9.001, "c": 14.631}, "sites": [["La", "8f", 0.25, 0.25, 0.25], ["La", "8h", 0, 0.2473, 0], ["Ga", "8i", 0, 0, 0.3324], ["Ga", "16n", 0.2489, 0, 0.084], ["Si", "8i", 0, 0, 0.167]], "relaxed_in": "r²SCAN", "starting_structure": "a calculated one from the Alexandria database"}, "values": {"sites": {"La1": {"Vzz_1e21_V_per_m2": 3.91, "asymmetry": 0.7, "isotope": "139La", "quadrupole_coupling_size_MHz": 19.5, "highest_NQR_line_MHz": 3.96}, "La2": {"Vzz_1e21_V_per_m2": 5.08, "asymmetry": 0.5, "isotope": "139La", "quadrupole_coupling_size_MHz": 25.3, "highest_NQR_line_MHz": 5.28}, "Ga1": {"Vzz_1e21_V_per_m2": 1.51, "asymmetry": 0.48, "Vzz_axis": "along c (towards a neighbouring Si)", "isotope": "69Ga", "quadrupole_coupling_size_MHz": 6.25, "highest_NQR_line_MHz": 3.24}, "Ga2": {"Vzz_1e21_V_per_m2": 1.62, "asymmetry": 0.59, "Vzz_axis": "towards a neighbouring Si", "isotope": "69Ga", "quadrupole_coupling_size_MHz": 6.7, "highest_NQR_line_MHz": 3.54}, "Si": {"Vzz_1e21_V_per_m2": -1.62, "asymmetry": 0.04}}}, "ground_state": {"method": "r²SCAN", "program": "dft", "energy_above_hull_meV_per_atom": 0, "magnetic_order": "none"}, "notes_on_the_results": {"notes": ["By Löwdin's projections, Ga1's p orbital along the axis of Vzz holds 0.73 electrons, and the two across it 0.83 each on average; Ga2's p orbital along the axis of Vzz holds 0.72 electrons, and the two across it 0.82 each on average. These counts move charge from anions to cations, so they compare only between sites with like neighbours, and to about 0.03 electron. In our tests an imbalance of under 0.2 electron followed the gradient poorly.", "At La1, La2 and Si, a coarser mesh of k-points may change the gradient by up to a quarter, or by 0.04 × 10²¹ V/m² where it is small."]}, "run_times": {"this_property": ["r²SCAN single point with electric field gradients, 2 runs (12 atoms): 13 s (720 k-points) and 15 s (360 k-points) on 16 vCPUs.", "r²SCAN single point (12 atoms, 360 k-points): 15 s on 16 vCPUs (AMD EPYC).", "Together these used 11 vCPU-minutes."]}}